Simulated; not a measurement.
{"material": "monolayer ZrS₃ on Ti(11-20)", "family": "contacts to monolayer semiconductors", "design": {"channel": "ZrS3", "contact": "Ti", "face": "(11-20)"}, "system": "monolayer ZrS₃ on Ti(11-20)", "channel": "ZrS₃", "contact": "Ti", "contact_structure": "hcp", "contact_face": "(11-20)", "method": "One unstrained sheet on a slab of the contact, relaxed in r²SCAN+rVV10 by our DFT code, with 0.1 eV of Gaussian smearing, from a structure that the learned potential PET-MAD had chosen and relaxed. The free sheet's HSE06 band edges, with spin–orbit shifts from r²SCAN in VASP, are placed by the electrostatic potential at the sheet's innermost atoms. The values are the cells' weighted mean.", "check_against_measurements": {"summary": "Against published spectra of 18 monolayers on clean conductors (such as those of Bruix et al.), hole barriers were 0.20 eV off (root mean square, and 0.64 at worst), and the change from one channel to another 0.13 eV off, while three monolayer transistors' electron barriers (Xing et al. and Liu et al.) were 0.16 to 0.63 eV under the calculated ones. The change from one contact to another is much less sure: in those spectra it was 0.23 eV off, no better than predicting no change (0.20), and in devices, mostly of thicker flakes that were calculated as one sheet, it was 0.34 eV off against 0.42, a gain that rests on one laboratory's series, with only 5 of 14 large calculated changes measured at half their size or more. One more measured contact gave no result, as its relaxation didn't settle. A later comparison, with one spectrum each of MoSSe, WSSe, PtTe₂, phosphorene, arsenene and PbI₂ (such as that of Sakano et al.), was worse: their hole barriers were 0.38 eV off (0.73 for phosphorene), and a change of channel 0.41 eV, against 0.73 for predicting none. Beyond those, only the dichalcogenides of Mo and W, PtSe₂, InSe and GaSe were compared. The other properties, the metallic compounds and most of the other contacts weren't.", "properties": {"electron barrier": {"bar": "missed, with an error of 0.23 eV in a change of contact in spectra, against 0.20 for predicting no change, though it met the bar in devices and, over all the spectra, for a change of channel", "least_change_taken_as_resolved": "0.45 eV"}, "hole barrier": {"bar": "missed, with an error of 0.23 eV in a change of contact in spectra, against 0.20 for predicting no change, though it met the bar in devices and, over all the spectra, for a change of channel", "least_change_taken_as_resolved": "0.45 eV"}}, "failed": {"a barrier's change between two contacts, against spectra": "an error in a change of 0.23 eV, against a bar of 0.40 and 0.20 for predicting no change, though it beat that against devices"}}, "limits": "This is an ideal, clean and static contact to an undoped sheet, unlike a metal that is evaporated straight onto one. The free sheet's edges are moved rigidly, which leaves out the contact's screening of the gap and the mixing of their states. Barriers read from transistors can be far lower. Only pure Fe, Co and Ni have spin, and no charge density wave is looked for, though a contact's free top layer can relax into one. The sheet can shift one thin slab's work function by up to about 0.3 eV.", "caution": "Some of these results are doubtful; see the notes after them.", "definitions": "The electron barrier is the sheet's conduction edge less the Fermi level, and the hole barrier the Fermi level less its valence edge. The spacing is between the two facing planes of atoms. The work of separation parts the two without letting either relax.", "free_sheet": {"structure": "ZrSe₃ type", "lattice_A": [3.635, 5.155], "ionisation_energy_eV": 6.634, "electron_affinity_eV": 4.61}, "values": {"electron_barrier_eV": -0.105, "hole_barrier_eV": 2.129, "work_function_of_slab_underside_eV": 3.299, "vacuum_level_change_on_adding_sheet_eV": 1.299, "rigid_work_of_separation_J_per_m2": 6.389, "spacing_between_outer_planes_A": 1.529}, "cells": [{"contact_thickness": "6 planes", "contact_strains": [0.0165, -0.0177], "area_A2": 93.68, "weight": 0.5, "values": {"electron_barrier_eV": -0.105, "hole_barrier_eV": 2.129, "work_function_of_slab_underside_eV": 3.29, "vacuum_level_change_on_adding_sheet_eV": 1.308, "rigid_work_of_separation_J_per_m2": 6.378, "spacing_between_outer_planes_A": 1.528}, "largest_force_eV_per_A": 0.031, "structure_from_learned_potential": {"cell_A": [[0.0, 5.155, 0.0], [-18.173, 0.0, 0.0], [0.0, 0.0, 29.461]], "symbols": ["Zr", "Zr", "S", "S", "S", "S", "S", "S", "Zr", "Zr", "S", "S", "S", "S", "S", "S", "Zr", "Zr", "S", "S", "S", "S", "S", "S", "Zr", "Zr", "S", "S", "S", "S", "S", "S", "Zr", "Zr", "S", "S", "S", "S", "S", "S", "Ti", "Ti", "Ti", "Ti", "Ti", "Ti", "Ti", "Ti", "Ti", "Ti", "Ti", "Ti", "Ti", "Ti", "Ti", "Ti", "Ti", "Ti", "Ti", "Ti", "Ti", "Ti", "Ti", "Ti", "Ti", "Ti", "Ti", "Ti", "Ti", "Ti", "Ti", "Ti", "Ti", "Ti", "Ti", "Ti", "Ti", "Ti", "Ti", "Ti", "Ti", "Ti", "Ti", "Ti", "Ti", "Ti", "Ti", "Ti"], "positions_A": [[-22.276, 0.802, 20.603], [-20.436, 3.323, 18.11], [-23.757, 1.605, 14.753], [-20.444, 1.829, 22.144], [-22.099, 3.836, 16.285], [-20.441, 4.906, 22.115], [-22.394, 3.372, 19.691], [-20.438, 5.965, 18.647], [-18.604, 0.805, 20.61], [-16.617, 3.293, 17.79], [-17.115, 1.591, 14.751], [-16.882, 1.82, 22.271], [-18.78, 3.822, 16.279], [-16.892, 4.908, 22.267], [-18.484, 3.374, 19.698], [-16.794, 5.924, 18.712], [-15.024, 0.777, 20.781], [-13.16, 3.34, 18.281], [-14.615, 2.02, 16.53], [-13.278, 1.807, 22.45], [-14.719, 4.594, 16.47], [-13.288, 4.89, 22.461], [-15.11, 3.351, 19.893], [-13.055, 5.912, 19.039], [-11.353, 0.758, 21.039], [-9.546, 3.335, 18.28], [-11.353, 3.228, 16.622], [-9.427, 1.806, 22.444], [-11.357, 5.756, 15.022], [-9.416, 4.89, 22.46], [-11.354, 3.333, 20.12], [-9.654, 5.909, 19.035], [-7.682, 0.774, 20.773], [-6.086, 3.29, 17.784], [-8.094, 2.015, 16.525], [-5.829, 1.82, 22.261], [-7.988, 4.591, 16.467], [-5.812, 4.907, 22.263], [-7.594, 3.349, 19.888], [-5.914, 5.921, 18.706], [-0.338, -0.184, 14.165], [-4.2, -0.178, 14.167], [-9.019, 0.72, 14.631], [-13.697, 0.719, 14.631], [-2.276, 2.836, 14.55], [-7.295, 3.244, 14.568], [-11.359, 3.305, 14.217], [-15.416, 3.243, 14.569], [-0.001, 2.52, 12.797], [-4.536, 2.526, 12.787], [-9.05, 2.63, 12.641], [-13.67, 2.629, 12.641], [-2.268, 0.845, 12.581], [-6.87, 0.69, 12.909], [-11.358, 0.863, 12.663], [-15.837, 0.683, 12.903], [0.0, 0.0, 11.312], [-4.543, 0.0, 11.312], [-9.087, 0.0, 11.312], [-13.63, 0.0, 11.312], [-2.272, 3.436, 11.312], [-6.815, 3.436, 11.312], [-11.358, 3.436, 11.312], [-15.902, 3.436, 11.312], [0.0, 2.577, 9.807], [-4.543, 2.577, 9.807], [-9.087, 2.577, 9.807], [-13.63, 2.577, 9.807], [-2.272, 0.859, 9.807], [-6.815, 0.859, 9.807], [-11.358, 0.859, 9.807], [-15.902, 0.859, 9.807], [0.0, 0.0, 8.351], [-4.543, 0.0, 8.351], [-9.087, 0.0, 8.351], [-13.63, 0.0, 8.351], [-2.272, 3.436, 8.351], [-6.815, 3.436, 8.351], [-11.358, 3.436, 8.351], [-15.902, 3.436, 8.351], [0.0, 2.577, 7.0], [-4.543, 2.577, 7.0], [-9.087, 2.577, 7.0], [-13.63, 2.577, 7.0], [-2.272, 0.859, 7.0], [-6.815, 0.859, 7.0], [-11.358, 0.859, 7.0], [-15.902, 0.859, 7.0]]}, "structure_after_dft": {"cell_A": [[0.0, 5.155, 0.0], [-18.173, 0.0, 0.0], [0.0, 0.0, 29.461]], "symbols": ["Zr", "Zr", "S", "S", "S", "S", "S", "S", "Zr", "Zr", "S", "S", "S", "S", "S", "S", "Zr", "Zr", "S", "S", "S", "S", "S", "S", "Zr", "Zr", "S", "S", "S", "S", "S", "S", "Zr", "Zr", "S", "S", "S", "S", "S", "S", "Ti", "Ti", "Ti", "Ti", "Ti", "Ti", "Ti", "Ti", "Ti", "Ti", "Ti", "Ti", "Ti", "Ti", "Ti", "Ti", "Ti", "Ti", "Ti", "Ti", "Ti", "Ti", "Ti", "Ti", "Ti", "Ti", "Ti", "Ti", "Ti", "Ti", "Ti", "Ti", "Ti", "Ti", "Ti", "Ti", "Ti", "Ti", "Ti", "Ti", "Ti", "Ti", "Ti", "Ti", "Ti", "Ti", "Ti", "Ti"], "positions_A": [[-22.265, 0.779, 20.551], [-20.44, 3.279, 18.076], [-23.773, 1.644, 14.769], [-20.443, 1.809, 22.111], [-22.104, 3.848, 16.279], [-20.442, 4.893, 22.099], [-22.386, 3.35, 19.687], [-20.439, 5.92, 18.62], [-18.617, 0.78, 20.554], [-16.641, 3.289, 17.753], [-17.11, 1.638, 14.767], [-16.89, 1.803, 22.218], [-18.779, 3.841, 16.276], [-16.892, 4.887, 22.219], [-18.498, 3.352, 19.692], [-16.79, 5.905, 18.673], [-15.032, 0.761, 20.726], [-13.198, 3.408, 18.25], [-14.594, 2.083, 16.516], [-13.28, 1.8, 22.399], [-14.729, 4.592, 16.41], [-13.278, 4.884, 22.403], [-15.118, 3.333, 19.888], [-13.071, 5.941, 18.983], [-11.354, 0.763, 20.964], [-9.514, 3.408, 18.25], [-11.356, 3.187, 16.647], [-9.428, 1.799, 22.398], [-11.358, 5.713, 15.034], [-9.43, 4.883, 22.401], [-11.355, 3.352, 20.09], [-9.639, 5.941, 18.982], [-7.677, 0.76, 20.722], [-6.071, 3.287, 17.748], [-8.12, 2.082, 16.514], [-5.819, 1.802, 22.214], [-7.983, 4.592, 16.408], [-5.817, 4.886, 22.215], [-7.591, 3.332, 19.884], [-5.919, 5.904, 18.67], [-0.346, -0.124, 14.194], [-4.196, -0.123, 14.195], [-9.018, 0.742, 14.619], [-13.699, 0.743, 14.621], [-2.273, 2.916, 14.557], [-7.288, 3.286, 14.531], [-11.359, 3.274, 14.219], [-15.427, 3.286, 14.533], [-0.015, 2.562, 12.809], [-4.528, 2.564, 12.806], [-9.088, 2.645, 12.646], [-13.63, 2.645, 12.646], [-2.271, 0.823, 12.614], [-6.851, 0.698, 12.89], [-11.358, 0.838, 12.667], [-15.862, 0.695, 12.888], [0.0, 0.0, 11.316], [-4.543, 0.0, 11.316], [-9.087, 0.0, 11.316], [-13.63, 0.0, 11.316], [-2.272, 3.436, 11.316], [-6.815, 3.436, 11.316], [-11.358, 3.436, 11.316], [-15.902, 3.436, 11.316], [0.0, 2.577, 9.853], [-4.543, 2.577, 9.853], [-9.087, 2.577, 9.853], [-13.63, 2.577, 9.853], [-2.272, 0.859, 9.853], [-6.815, 0.859, 9.853], [-11.358, 0.859, 9.853], [-15.902, 0.859, 9.853], [0.0, 0.0, 8.408], [-4.543, 0.0, 8.408], [-9.087, 0.0, 8.408], [-13.63, 0.0, 8.408], [-2.272, 3.436, 8.408], [-6.815, 3.436, 8.408], [-11.358, 3.436, 8.408], [-15.902, 3.436, 8.408], [0.0, 2.577, 7.057], [-4.543, 2.577, 7.057], [-9.087, 2.577, 7.057], [-13.63, 2.577, 7.057], [-2.272, 0.859, 7.057], [-6.815, 0.859, 7.057], [-11.358, 0.859, 7.057], [-15.902, 0.859, 7.057]]}}, {"contact_thickness": "7 planes", "contact_strains": [0.0165, -0.0177], "area_A2": 93.68, "weight": 0.5, "values": {"electron_barrier_eV": -0.106, "hole_barrier_eV": 2.13, "work_function_of_slab_underside_eV": 3.309, "vacuum_level_change_on_adding_sheet_eV": 1.29, "rigid_work_of_separation_J_per_m2": 6.4, "spacing_between_outer_planes_A": 1.529}, "largest_force_eV_per_A": 0.031, "structure_from_learned_potential": {"cell_A": [[0.0, 5.155, 0.0], [-18.173, 0.0, 0.0], [0.0, 0.0, 30.936]], "symbols": ["Zr", "Zr", "S", "S", "S", "S", "S", "S", "Zr", "Zr", "S", "S", "S", "S", "S", "S", "Zr", "Zr", "S", "S", "S", "S", "S", "S", "Zr", "Zr", "S", "S", "S", "S", "S", "S", "Zr", "Zr", "S", "S", "S", "S", "S", "S", "Ti", "Ti", "Ti", "Ti", "Ti", "Ti", "Ti", "Ti", "Ti", "Ti", "Ti", "Ti", "Ti", "Ti", "Ti", "Ti", "Ti", "Ti", "Ti", "Ti", "Ti", "Ti", "Ti", "Ti", "Ti", "Ti", "Ti", "Ti", "Ti", "Ti", "Ti", "Ti", "Ti", "Ti", "Ti", "Ti", "Ti", "Ti", "Ti", "Ti", "Ti", "Ti", "Ti", "Ti", "Ti", "Ti", "Ti", "Ti", "Ti", "Ti", "Ti", "Ti", "Ti", "Ti", "Ti", "Ti"], "positions_A": [[-22.275, 0.804, 22.08], [-20.437, 3.325, 19.583], [-23.762, 1.599, 16.221], [-20.442, 1.831, 23.62], [-22.101, 3.83, 17.756], [-20.441, 4.907, 23.593], [-22.393, 3.373, 21.168], [-20.439, 5.965, 20.121], [-18.605, 0.805, 22.084], [-16.616, 3.295, 19.267], [-17.112, 1.59, 16.22], [-16.882, 1.822, 23.742], [-18.778, 3.82, 17.752], [-16.894, 4.909, 23.743], [-18.485, 3.374, 21.172], [-16.794, 5.924, 20.186], [-15.024, 0.776, 22.254], [-13.159, 3.338, 19.756], [-14.616, 2.018, 18.006], [-13.279, 1.808, 23.921], [-14.718, 4.593, 17.945], [-13.288, 4.892, 23.936], [-15.109, 3.35, 21.368], [-13.054, 5.91, 20.513], [-11.352, 0.757, 22.512], [-9.546, 3.334, 19.755], [-11.352, 3.225, 18.097], [-9.429, 1.807, 23.919], [-11.358, 5.754, 16.498], [-9.416, 4.89, 23.936], [-11.353, 3.332, 21.595], [-9.653, 5.908, 20.511], [-7.682, 0.774, 22.25], [-6.088, 3.292, 19.263], [-8.093, 2.015, 18.0], [-5.827, 1.821, 23.739], [-7.988, 4.591, 17.942], [-5.812, 4.908, 23.741], [-7.596, 3.349, 21.365], [-5.914, 5.922, 20.183], [-0.335, -0.184, 15.637], [-4.203, -0.179, 15.639], [-9.02, 0.718, 16.107], [-13.696, 0.716, 16.107], [-2.273, 2.84, 16.023], [-7.294, 3.243, 16.044], [-11.357, 3.303, 15.693], [-15.417, 3.242, 16.046], [-0.001, 2.523, 14.266], [-4.538, 2.527, 14.257], [-9.049, 2.638, 14.118], [-13.669, 2.637, 14.12], [-2.268, 0.843, 14.062], [-6.874, 0.685, 14.378], [-11.358, 0.86, 14.138], [-15.834, 0.679, 14.372], [0.0, 0.0, 12.78], [-4.543, 0.0, 12.78], [-9.087, 0.0, 12.78], [-13.63, 0.0, 12.78], [-2.272, 3.436, 12.78], [-6.815, 3.436, 12.78], [-11.358, 3.436, 12.78], [-15.902, 3.436, 12.78], [0.0, 2.577, 11.302], [-4.543, 2.577, 11.302], [-9.087, 2.577, 11.302], [-13.63, 2.577, 11.302], [-2.272, 0.859, 11.302], [-6.815, 0.859, 11.302], [-11.358, 0.859, 11.302], [-15.902, 0.859, 11.302], [0.0, 0.0, 9.805], [-4.543, 0.0, 9.805], [-9.087, 0.0, 9.805], [-13.63, 0.0, 9.805], [-2.272, 3.436, 9.805], [-6.815, 3.436, 9.805], [-11.358, 3.436, 9.805], [-15.902, 3.436, 9.805], [0.0, 2.577, 8.35], [-4.543, 2.577, 8.35], [-9.087, 2.577, 8.35], [-13.63, 2.577, 8.35], [-2.272, 0.859, 8.35], [-6.815, 0.859, 8.35], [-11.358, 0.859, 8.35], [-15.902, 0.859, 8.35], [0.0, 0.0, 7.0], [-4.543, 0.0, 7.0], [-9.087, 0.0, 7.0], [-13.63, 0.0, 7.0], [-2.272, 3.436, 7.0], [-6.815, 3.436, 7.0], [-11.358, 3.436, 7.0], [-15.902, 3.436, 7.0]]}, "structure_after_dft": {"cell_A": [[0.0, 5.155, 0.0], [-18.173, 0.0, 0.0], [0.0, 0.0, 30.936]], "symbols": ["Zr", "Zr", "S", "S", "S", "S", "S", "S", "Zr", "Zr", "S", "S", "S", "S", "S", "S", "Zr", "Zr", "S", "S", "S", "S", "S", "S", "Zr", "Zr", "S", "S", "S", "S", "S", "S", "Zr", "Zr", "S", "S", "S", "S", "S", "S", "Ti", "Ti", "Ti", "Ti", "Ti", "Ti", "Ti", "Ti", "Ti", "Ti", "Ti", "Ti", "Ti", "Ti", "Ti", "Ti", "Ti", "Ti", "Ti", "Ti", "Ti", "Ti", "Ti", "Ti", "Ti", "Ti", "Ti", "Ti", "Ti", "Ti", "Ti", "Ti", "Ti", "Ti", "Ti", "Ti", "Ti", "Ti", "Ti", "Ti", "Ti", "Ti", "Ti", "Ti", "Ti", "Ti", "Ti", "Ti", "Ti", "Ti", "Ti", "Ti", "Ti", "Ti", "Ti", "Ti"], "positions_A": [[-22.264, 0.777, 22.024], [-20.44, 3.282, 19.543], [-23.778, 1.627, 16.238], [-20.443, 1.806, 23.585], [-22.108, 3.84, 17.745], [-20.442, 4.89, 23.572], [-22.384, 3.349, 21.16], [-20.44, 5.921, 20.09], [-18.618, 0.778, 22.027], [-16.641, 3.287, 19.232], [-17.106, 1.624, 16.237], [-16.891, 1.801, 23.69], [-18.776, 3.836, 17.743], [-16.893, 4.886, 23.692], [-18.501, 3.35, 21.164], [-16.791, 5.903, 20.148], [-15.032, 0.758, 22.2], [-13.197, 3.404, 19.723], [-14.598, 2.079, 17.993], [-13.28, 1.797, 23.874], [-14.73, 4.589, 17.886], [-13.278, 4.882, 23.877], [-15.117, 3.332, 21.363], [-13.072, 5.938, 20.458], [-11.355, 0.76, 22.438], [-9.515, 3.404, 19.722], [-11.356, 3.174, 18.119], [-9.428, 1.797, 23.872], [-11.358, 5.7, 16.505], [-9.431, 4.881, 23.875], [-11.355, 3.349, 21.564], [-9.639, 5.938, 20.457], [-7.677, 0.758, 22.197], [-6.071, 3.285, 19.228], [-8.116, 2.078, 17.992], [-5.818, 1.8, 23.687], [-7.982, 4.589, 17.884], [-5.816, 4.885, 23.689], [-7.594, 3.331, 21.36], [-5.919, 5.902, 20.145], [-0.349, -0.132, 15.654], [-4.193, -0.131, 15.655], [-9.016, 0.739, 16.099], [-13.7, 0.74, 16.1], [-2.271, 2.911, 16.021], [-7.287, 3.282, 16.01], [-11.358, 3.269, 15.691], [-15.428, 3.283, 16.012], [-0.01, 2.554, 14.284], [-4.532, 2.555, 14.283], [-9.085, 2.641, 14.118], [-13.632, 2.642, 14.118], [-2.271, 0.828, 14.076], [-6.861, 0.679, 14.374], [-11.358, 0.843, 14.141], [-15.853, 0.677, 14.373], [0.0, 0.0, 12.78], [-4.543, 0.0, 12.78], [-9.087, 0.0, 12.78], [-13.63, 0.0, 12.78], [-2.272, 3.436, 12.78], [-6.815, 3.436, 12.78], [-11.358, 3.436, 12.78], [-15.902, 3.436, 12.78], [0.0, 2.577, 11.313], [-4.543, 2.577, 11.313], [-9.087, 2.577, 11.313], [-13.63, 2.577, 11.313], [-2.272, 0.859, 11.313], [-6.815, 0.859, 11.313], [-11.358, 0.859, 11.313], [-15.902, 0.859, 11.313], [0.0, 0.0, 9.856], [-4.543, 0.0, 9.856], [-9.087, 0.0, 9.856], [-13.63, 0.0, 9.856], [-2.272, 3.436, 9.856], [-6.815, 3.436, 9.856], [-11.358, 3.436, 9.856], [-15.902, 3.436, 9.856], [0.0, 2.577, 8.407], [-4.543, 2.577, 8.407], [-9.087, 2.577, 8.407], [-13.63, 2.577, 8.407], [-2.272, 0.859, 8.407], [-6.815, 0.859, 8.407], [-11.358, 0.859, 8.407], [-15.902, 0.859, 8.407], [0.0, 0.0, 7.052], [-4.543, 0.0, 7.052], [-9.087, 0.0, 7.052], [-13.63, 0.0, 7.052], [-2.272, 3.436, 7.052], [-6.815, 3.436, 7.052], [-11.358, 3.436, 7.052], [-15.902, 3.436, 7.052]]}}], "notes_on_the_results": {"notes": ["in the first cell, the contact's top atoms have rearranged, by up to 0.59 Å over the learned potential's relaxation and DFT's, while the slab's underside was held flat, so the barriers and the step in the vacuum level include any change that this makes in the contact", "in the first cell, the atoms of the sheet's lowest plane lie from 0.33 to 2.21 Å over the contact's top plane, and the barriers are means over places that differ by up to 0.06 eV", "in the second cell, the contact's top atoms have rearranged, by up to 0.60 Å over the learned potential's relaxation and DFT's, while the slab's underside was held flat, so the barriers and the step in the vacuum level include any change that this makes in the contact", "in the second cell, the atoms of the sheet's lowest plane lie from 0.33 to 2.21 Å over the contact's top plane, and the barriers are means over places that differ by up to 0.07 eV", "in the slab's own method the sheet's conduction edge lies at −0.32 eV from the Fermi level, so with 0.1 eV of smearing electrons enter that band and hold the Fermi level there; the electron barrier uses HSE06's edge with its spin–orbit shift, which lies at +0.21 eV from that one", "a bond in the sheet has changed by over 10%, so the barriers only say where the free sheet's edges would lie"]}, "run_times": ["starting structure from the learned potential PET-MAD, 2 runs (88 to 96 atoms): 70 to 165 s each on 16 vCPUs (AMD EPYC, Intel Xeon).", "r²SCAN+rVV10 relaxation in our DFT code (88 atoms): 929 s on 16 vCPUs (AMD EPYC).", "r²SCAN+rVV10 single point in our DFT code, 2 runs (88 to 96 atoms): 112 to 199 s each on 60 vCPUs (Intel Xeon).", "r²SCAN+rVV10 single points on the whole and its two parts in our DFT code (88 atoms): 329 s on 16 vCPUs (AMD EPYC).", "r²SCAN+rVV10 relaxation in our DFT code (96 atoms): 610 s on 60 vCPUs (Intel Xeon).", "r²SCAN+rVV10 single points on the whole and its two parts in our DFT code (96 atoms): 313 s on 60 vCPUs (AMD EPYC)."]}